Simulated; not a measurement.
{"formula": "Ca3Ti2O7", "space_group": "Cmc2_1", "property": "effective masses", "method": {"name": "r²SCAN without spin–orbit coupling or phonons, as the bare bands' conductivity masses, averaged over each edge's carriers at 300 K", "program": "The DFT code and BoltzTraP2 26.3.1"}, "notes": ["A carrier's mass is the harmonic mean over directions.", "The distance to the next band is the least at one k-point, among the states within 0.1 eV of the edge.", "Values are capped at 50 mₑ. A heavier mass is only rough, and the interpolation's noise can make it far too light.", "Coordinates of k are in the reciprocal axes of the conventional cell.", "The remaining notes are on the crystal's structure and ground state.", "The gap in r²SCAN is typically 20 to 30% too narrow, by our tests."], "caution": "Some of these results are doubtful; see the notes after them.", "values": {"electron_mass_mₑ": 0.94, "electron_masses_by_direction_mₑ": {"along c": 0.56, "along b": 0.72, "along a": "over 50"}, "electron_density_of_states_mass_mₑ": 2.3, "effective_density_of_conduction_states_at_300_K_per_cm3": 8.7e+19, "conduction_bottom_at": "zone-boundary point k = (1, 0, 0)", "distance_to_the_next_conduction_band_eV": 0.01, "hole_mass_mₑ": 7.4, "hole_masses_by_direction_mₑ": {"along c": 5.3, "along b": 6.3, "along a": 16}, "hole_density_of_states_mass_mₑ": 14, "effective_density_of_valence_states_at_300_K_per_cm3": 1.3e+21, "valence_top_at": "near k = (0.89, 0.44, 0.33)", "distance_to_the_next_valence_band_eV": 0.0}, "structure": {"cell": {"a": 19.387, "b": 5.406, "c": 5.451}, "sites": [["Ca", "4a", 0, 0.2463, 0], ["Ca", "8b", 0.1876, 0.2415, 0.076], ["Ti", "8b", 0.0996, 0.2499, 0.5438], ["O", "4a", 0, 0.3214, 0.5517], ["O", "8b", 0.0843, 0.0388, 0.2446], ["O", "8b", 0.1121, 0.4601, 0.8241], ["O", "8b", 0.1976, 0.1862, 0.5164]], "relaxed_in": "r²SCAN", "starting_structure": "a calculated one from the Materials Project"}, "ground_state": {"method": "r²SCAN", "program": "dft", "energy_above_hull_meV_per_atom": 11, "magnetic_order": "none"}, "notes_on_the_results": {"notes": ["Electrons, whose edge lies at the zone-boundary point k = (1, 0, 0): 0.56 mₑ along c, 0.72 along b and 73 along a, with a harmonic mean of 0.94. Their density-of-states mass, with all bands and valleys, is 2.28 mₑ. At the edge's own wavevector, the next band lies 0.04 eV higher. Among the states within 0.1 eV of the edge, that vertical distance falls to about 0.01 eV."], "on_the_method": {"known_error": "We have no test on bands as narrow as its holes', whose masses depend strongly on the functional, and whose real carriers often hop as small polarons, while in our tests the electrons' masses of 12 semiconductors were 8% off HSE06's."}}, "run_times": {"this_property": ["r²SCAN single point with band energies, 5 runs (24 atoms, 36 k-points): from 17 s (bands at 50 k-points) to 2.1 min (bands at 320 k-points) on 16 vCPUs, summing to 6.1 min.", "r²SCAN single point with band energies (24 atoms, 36 k-points, bands at 2 k-points): 25 s on 4 vCPUs (Intel Xeon).", "BoltzTraP2, band interpolation and Boltzmann transport (24 atoms, 13 bands, 546 irreducible k-points): 9 s on 4 vCPUs (Intel Xeon).", "Together these used 1.7 vCPU-hours."]}}